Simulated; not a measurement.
{"formula": "Ca2BiO2(AsO4)", "space_group": "Cmc2_1", "property": "pair of antisites", "of": {"defect": "Bi and Ca on each other's sites", "charge": 0}, "method": {"name": "r²SCAN supercell, relaxed in a fixed cell", "program": "dft", "known_error": "It wasn't checked against measurement; in our tests larger cells changed it by up to 0.52 eV, and may change it by more where the two atoms aren't neighbours or leave their sites."}, "notes": ["Two nearby atoms of unlike elements, from among As, Bi and Ca, were exchanged in a supercell of 80 atoms that repeats every 10.5 Å, and all atoms were relaxed in the fixed cell.", "Only the neutral defect was calculated, though in a crystal with a gap a charged one may cost less.", "The values leave out spin–orbit coupling.", "The remaining notes are on the crystal's structure and ground state.", "With spin–orbit coupling a gap in r²SCAN is usually too narrow, so it needn't be nearer the real one than the gap without."], "values": {"energy_to_exchange_two_nearby_atoms_eV": 0.85}, "structure": {"cell": {"a": 8.872, "b": 11.927, "c": 5.553}, "sites": [["Ca", "8b", 0.1973, 0.1061, 0], ["Bi", "4a", 0, 0.4099, 0.0096], ["As", "4a", 0, 0.1821, 0.4561], ["O", "4a", 0, 0.0522, 0.3276], ["O", "4a", 0, 0.1823, 0.7599], ["O", "8b", 0.1523, 0.4977, 0.7498], ["O", "8b", 0.1566, 0.2447, 0.344]], "relaxed_in": "r²SCAN", "starting_structure": "a measured one from the Crystallography Open Database"}, "ground_state": {"method": "r²SCAN", "program": "dft", "energy_above_hull_meV_per_atom": 0, "magnetic_order": "none"}, "notes_on_the_results": {"notes": ["The cheapest pair is Bi–Ca (3.56 Å), whose exchange takes 0.85 eV.", "The mean distance to the atoms that were nearest to each site goes from 2.22 to 2.35 Å with Ca on Bi's site (4 O, which end at 2.26 to 2.44 Å) and from 2.38 to 2.42 Å with Bi on Ca's site (5 O, which end at 2.11 to 2.80 Å). Those atoms are each site's nearest before the swap, and needn't be so afterwards.", "The crystal's gap in r²SCAN is 3.80 eV, and the swap leaves no level deep in it, and no free electrons or holes.", "A learned potential (PET-OMat) gave DFT its first guesses, and found no other low minimum by pushing the atoms around this pair, leaving aside any in which it goes back. Also relaxed: Bi–Ca (3.83 Å), 0.16 eV higher; Bi–Ca (3.91 Å), 0.18 eV higher; Bi–Ca (4.02 Å), 0.64 eV higher. Further pairs were relaxed only with that potential, which puts As–Bi (4.10 Å), As–Bi (3.68 Å), As–Ca (3.21 Å) and As–Ca (3.61 Å) higher, though it can misrank them.", "The remaining notes are on the crystal's structure and ground state.", "Without spin–orbit coupling, a wide gap in r²SCAN of an oxide of Bi is typically within about 10% of the measured edge of absorption."]}, "run_times": {"this_property": ["The learned potential PET-OMat, relaxations of a supercell with an antisite pair (80 atoms, 8 defect positions): 2.2 min on 16 vCPUs (AMD EPYC).", "r²SCAN relaxation in a fixed cell, 5 runs (80 atoms, 8 k-points): from 36 s (6 steps) to 53 s (7 steps) on 16 vCPUs (AMD EPYC), summing to 3.6 min.", "r²SCAN single point, 9 runs (80 atoms): from 30 s to 47 s (both of those: 8 k-points, spin-polarised) on 16 vCPUs (AMD EPYC), summing to 6.6 min.", "r²SCAN single point, 2 runs (20 atoms): 13 s (32 k-points) and 19 s (64 k-points) on 4 vCPUs (AMD EPYC).", "Together these used 3.3 vCPU-hours.", "Its runs, timed or not, include those on the perfect crystal."]}}